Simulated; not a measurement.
{"material": "amorphous Hf₀.₅Si₀.₅O₁.₇₁N₀.₁₉ on 4H-SiC", "family": "amorphous insulators on GaN and silicon carbide", "design": {"channel": "4H-SiC", "host": "Hf", "guest": "Si", "share": 0.5, "nitrogen": 0.1}, "what": "one periodic stack of amorphous Hf₀.₅Si₀.₅O₁.₇₁N₀.₁₉ and 4H-SiC(0001), with two interfaces", "formula": "Hf18C120H24N8O72Si138", "method": "Quenched from the melt with the learned potential PET-MAD, and partly relaxed in r²SCAN with the channel's inner planes held. The barriers use this stack's line-up, HSE06 edges for the channel, and dielectric-dependent PBE0 edges for the vibrating glass. The channel is two mirrored halves, whose backs are capped with hydrogen and face each other across a gap.", "check_against_measurements": {"summary": "Barriers for holes were compared with 18 photoemission values from three groups, mostly of simple oxides on GaN. A change of insulator within one group's values was 0.63 eV off, against 1.03 eV for predicting no change, but among the metal oxides alone it was hardly better than predicting no change. Barriers for electrons failed the same check (1.6 eV off, no better than no change), and oxynitrides, the interface's own dipole and the other properties are unchecked.", "properties": {"barrier for holes": {"bar": "missed, with an error in a change of 0.63 eV, where 0.5 was allowed and predicting no change gives 1.03", "least_change_taken_as_resolved": "0.65 eV"}}, "failed": {"barrier for electrons": "an error in a change of 1.63 eV, against a bar of 0.50 and 1.60 for predicting no change"}}, "known_limit": "Against 12 measured cases on GaN and SiC, ten of this method's conduction edges were within about 0.8 eV, as often high as low. MgO's was about 3 eV too low, and that of an oxide of Al and Ti 1.5 eV too high. So a change in the barrier for electrons between insulators was no better than predicting none.", "caveats": ["By our own rule, a cell is partly crystallised if its cations' strongest Bragg peak is over half a perfect crystal's. Glassy ones have 0.15 to 0.4 of it, and some lie between.", "The hybrid's gaps of these glasses can miss those of real films by about 2 eV either way. Silica's is 9.9 eV against a measured 8.9 (Afanas'ev and Stesmans, 2000), and MgO's barriers on GaN are 2.3 eV for holes and 0.1 for electrons, against a measured 1.2 and 2.8 (Supardan and colleagues, 2019)."], "against_photoemission": "This very pair wasn't compared. In the check's Al₂Hf₂O₇ on 4H-SiC, the insulator's conduction edge over the channel's valence edge is 0.24 eV below one group's measured value, and the barrier for holes is 1.01 eV above one group's measured value. In the check's HfO₂ on 4H-SiC, the insulator's conduction edge over the channel's valence edge is 0.23 eV above one group's measured value, and the barrier for holes is 0.57 eV above one group's measured value. In the check's SiO₂ on 4H-SiC, the insulator's conduction edge over the channel's valence edge is 0.13 eV above one group's measured value, and the barrier for holes is 0.88 eV above one group's measured value. Nitrogen moves the valence edge, and this design may miss by another amount.", "quench_ps": 13.8, "partly_crystallised": false, "strongest_bragg_peak_of_the_cations": 0.171, "barriers_ev": {"electrons": 2.007, "holes": 1.205}, "r2scan_gap_at_one_k_point_ev": 1.444, "largest_force_left_ev_angstrom": 0.086, "structure_from_learned_potential": {"lattice_angstrom": [[9.228, 5.328, 0.0], [-9.228, 5.328, 0.0], [0.0, 0.0, 46.404]], "sites_fractional": [["Si", 0.996, 0.5012, 0.5901], ["Si", 0.1667, 0.834, 0.5903], ["Si", 0.0041, 0.0028, 0.5911], ["Si", 0.1651, 0.3345, 0.5909], ["Si", 0.3301, 0.6696, 0.5922], ["Si", 0.3372, 0.1698, 0.5876], ["Si", 0.4969, 0.4986, 0.5909], ["Si", 0.6659, 0.8401, 0.5916], ["Si", 0.5017, 0.002, 0.5893], ["Si", 0.6686, 0.3381, 0.5889], ["Si", 0.8344, 0.6692, 0.5895], ["Si", 0.8348, 0.1692, 0.5898], ["C", 0.164, 0.6667, 0.5773], ["C", 0.3343, 0.0008, 0.5767], ["C", 0.169, 0.1693, 0.5768], ["C", 0.3325, 0.5026, 0.5783], ["C", 0.4986, 0.8339, 0.577], ["C", 0.5015, 0.3362, 0.5757], ["C", 0.6648, 0.67, 0.5791], ["C", 0.8359, 0.0024, 0.5776], ["C", 0.6685, 0.1696, 0.5768], ["C", 0.833, 0.5026, 0.5754], ["C", 0.0009, 0.8359, 0.577], ["C", 0.9991, 0.3356, 0.5772], ["Si", 0.166, 0.6665, 0.5364], ["Si", 0.3334, 0.9997, 0.5358], ["Si", 0.1669, 0.1672, 0.5361], ["Si", 0.3332, 0.5007, 0.5369], ["Si", 0.4996, 0.8329, 0.5364], ["Si", 0.5003, 0.334, 0.5355], ["Si", 0.6659, 0.6675, 0.5369], ["Si", 0.8337, 0.0002, 0.5365], ["Si", 0.6672, 0.1672, 0.5359], ["Si", 0.8335, 0.5004, 0.5355], ["Si", 0.0001, 0.8337, 0.5362], ["Si", 0.9996, 0.3337, 0.5362], ["C", 0.1667, 0.5, 0.5228], ["C", 0.3333, 0.8333, 0.5228], ["C", 0.1667, 1.0, 0.5228], ["C", 0.3333, 0.3333, 0.5228], ["C", 0.5, 0.6667, 0.5228], ["C", 0.5, 0.1667, 0.5228], ["C", 0.6667, 0.5, 0.5228], ["C", 0.8333, 0.8333, 0.5228], ["C", 0.6667, 1.0, 0.5228], ["C", 0.8333, 0.3333, 0.5228], ["C", 0.0, 0.6667, 0.5228], ["C", 0.0, 0.1667, 0.5228], ["Si", 0.1667, 0.5, 0.482], ["Si", 0.3333, 0.8333, 0.482], ["Si", 0.1667, 1.0, 0.482], ["Si", 0.3333, 0.3333, 0.482], ["Si", 0.5, 0.6667, 0.482], ["Si", 0.5, 0.1667, 0.482], ["Si", 0.6667, 0.5, 0.482], ["Si", 0.8333, 0.8333, 0.482], ["Si", 0.6667, 1.0, 0.482], ["Si", 0.8333, 0.3333, 0.482], ["Si", 0.0, 0.6667, 0.482], ["Si", 0.0, 0.1667, 0.482], ["C", 0.1667, 0.6667, 0.4684], ["C", 0.3333, 0.0, 0.4684], ["C", 0.1667, 0.1667, 0.4684], ["C", 0.3333, 0.5, 0.4684], ["C", 0.5, 0.8333, 0.4684], ["C", 0.5, 0.3333, 0.4684], ["C", 0.6667, 0.6667, 0.4684], ["C", 0.8333, 0.0, 0.4684], ["C", 0.6667, 0.1667, 0.4684], ["C", 0.8333, 0.5, 0.4684], ["C", 0.0, 0.8333, 0.4684], ["C", 0.0, 0.3333, 0.4684], ["Si", 0.1667, 0.6667, 0.4278], ["Si", 0.3333, 0.0, 0.4278], ["Si", 0.1667, 0.1667, 0.4278], ["Si", 0.3333, 0.5, 0.4278], ["Si", 0.5, 0.8333, 0.4278], ["Si", 0.5, 0.3333, 0.4278], ["Si", 0.6667, 0.6667, 0.4278], ["Si", 0.8333, 0.0, 0.4278], ["Si", 0.6667, 0.1667, 0.4278], ["Si", 0.8333, 0.5, 0.4278], ["Si", 0.0, 0.8333, 0.4278], ["Si", 0.0, 0.3333, 0.4278], ["C", 1.0, 0.5, 0.4143], ["C", 0.1667, 0.8333, 0.4143], ["C", 0.0, 0.0, 0.4143], ["C", 0.1667, 0.3333, 0.4143], ["C", 0.3333, 0.6667, 0.4143], ["C", 0.3333, 0.1667, 0.4143], ["C", 0.5, 0.5, 0.4143], ["C", 0.6667, 0.8333, 0.4143], ["C", 0.5, 1.0, 0.4143], ["C", 0.6667, 0.3333, 0.4143], ["C", 0.8333, 0.6667, 0.4143], ["C", 0.8333, 0.1667, 0.4143], ["Si", 1.0, 0.5, 0.3735], ["Si", 0.1667, 0.8333, 0.3735], ["Si", 0.0, 0.0, 0.3735], ["Si", 0.1667, 0.3333, 0.3735], ["Si", 0.3333, 0.6667, 0.3735], ["Si", 0.3333, 0.1667, 0.3735], ["Si", 0.5, 0.5, 0.3735], ["Si", 0.6667, 0.8333, 0.3735], ["Si", 0.5, 1.0, 0.3735], ["Si", 0.6667, 0.3333, 0.3735], ["Si", 0.8333, 0.6667, 0.3735], ["Si", 0.8333, 0.1667, 0.3735], ["C", 0.1667, 0.6667, 0.3599], ["C", 0.3333, 0.0, 0.3599], ["C", 0.1667, 0.1667, 0.3599], ["C", 0.3333, 0.5, 0.3599], ["C", 0.5, 0.8333, 0.3599], ["C", 0.5, 0.3333, 0.3599], ["C", 0.6667, 0.6667, 0.3599], ["C", 0.8333, 0.0, 0.3599], ["C", 0.6667, 0.1667, 0.3599], ["C", 0.8333, 0.5, 0.3599], ["C", 0.0, 0.8333, 0.3599], ["C", 0.0, 0.3333, 0.3599], ["H", 0.1667, 0.6667, 0.3369], ["H", 0.3333, 0.0, 0.3369], ["H", 0.1667, 0.1667, 0.3369], ["H", 0.3333, 0.5, 0.3369], ["H", 0.5, 0.8333, 0.3369], ["H", 0.5, 0.3333, 0.3369], ["H", 0.6667, 0.6667, 0.3369], ["H", 0.8333, 0.0, 0.3369], ["H", 0.6667, 0.1667, 0.3369], ["H", 0.8333, 0.5, 0.3369], ["H", 0.0, 0.8333, 0.3369], ["H", 0.0, 0.3333, 0.3369], ["Si", 0.0002, 0.5047, 0.9982], ["Si", 0.1693, 0.8392, 0.0017], ["Si", 0.9995, 0.0038, 0.0005], ["Si", 0.1643, 0.3388, 0.995], ["Si", 0.3366, 0.67, 0.9998], ["Si", 0.3378, 0.172, 0.0006], ["Si", 0.5, 0.5034, 0.0015], ["Si", 0.6654, 0.8364, 0.9988], ["Si", 0.5007, 0.9985, 0.9975], ["Si", 0.6669, 0.3385, 0.0007], ["Si", 0.834, 0.6707, 0.0019], ["Si", 0.8316, 0.1716, 0.9992], ["C", 0.1672, 0.6691, 0.0127], ["C", 0.3366, 0.0039, 0.0131], ["C", 0.1675, 0.1721, 0.0115], ["C", 0.331, 0.5007, 0.0127], ["C", 0.5005, 0.8353, 0.0138], ["C", 0.5018, 0.3375, 0.0151], ["C", 0.6677, 0.6707, 0.0135], ["C", 0.8331, 0.004, 0.0127], ["C", 0.6641, 0.1693, 0.0127], ["C", 0.8351, 0.5035, 0.0131], ["C", 0.0002, 0.8371, 0.0148], ["C", 0.0002, 0.3385, 0.012], ["Si", 0.1667, 0.6665, 0.054], ["Si", 0.3345, 0.0008, 0.0541], ["Si", 0.1668, 0.1684, 0.0534], ["Si", 0.3322, 0.4995, 0.0537], ["Si", 0.5001, 0.8338, 0.054], ["Si", 0.5003, 0.3337, 0.0549], ["Si", 0.6667, 0.6677, 0.0544], ["Si", 0.8331, 0.0008, 0.0538], ["Si", 0.6657, 0.1667, 0.0537], ["Si", 0.8339, 0.5002, 0.0543], ["Si", 1.0, 0.8342, 0.0549], ["Si", 0.0006, 0.3346, 0.0533], ["C", 0.1667, 0.5, 0.0677], ["C", 0.3333, 0.8333, 0.0677], ["C", 0.1667, 1.0, 0.0677], ["C", 0.3333, 0.3333, 0.0677], ["C", 0.5, 0.6667, 0.0677], ["C", 0.5, 0.1667, 0.0677], ["C", 0.6667, 0.5, 0.0677], ["C", 0.8333, 0.8333, 0.0677], ["C", 0.6667, 1.0, 0.0677], ["C", 0.8333, 0.3333, 0.0677], ["C", 0.0, 0.6667, 0.0677], ["C", 0.0, 0.1667, 0.0677], ["Si", 0.1667, 0.5, 0.1085], ["Si", 0.3333, 0.8333, 0.1085], ["Si", 0.1667, 1.0, 0.1085], ["Si", 0.3333, 0.3333, 0.1085], ["Si", 0.5, 0.6667, 0.1085], ["Si", 0.5, 0.1667, 0.1085], ["Si", 0.6667, 0.5, 0.1085], ["Si", 0.8333, 0.8333, 0.1085], ["Si", 0.6667, 1.0, 0.1085], ["Si", 0.8333, 0.3333, 0.1085], ["Si", 0.0, 0.6667, 0.1085], ["Si", 0.0, 0.1667, 0.1085], ["C", 0.1667, 0.6667, 0.1221], ["C", 0.3333, 0.0, 0.1221], ["C", 0.1667, 0.1667, 0.1221], ["C", 0.3333, 0.5, 0.1221], ["C", 0.5, 0.8333, 0.1221], ["C", 0.5, 0.3333, 0.1221], ["C", 0.6667, 0.6667, 0.1221], ["C", 0.8333, 0.0, 0.1221], ["C", 0.6667, 0.1667, 0.1221], ["C", 0.8333, 0.5, 0.1221], ["C", 0.0, 0.8333, 0.1221], ["C", 0.0, 0.3333, 0.1221], ["Si", 0.1667, 0.6667, 0.1628], ["Si", 0.3333, 0.0, 0.1628], ["Si", 0.1667, 0.1667, 0.1628], ["Si", 0.3333, 0.5, 0.1628], ["Si", 0.5, 0.8333, 0.1628], ["Si", 0.5, 0.3333, 0.1628], ["Si", 0.6667, 0.6667, 0.1628], ["Si", 0.8333, 0.0, 0.1628], ["Si", 0.6667, 0.1667, 0.1628], ["Si", 0.8333, 0.5, 0.1628], ["Si", 0.0, 0.8333, 0.1628], ["Si", 0.0, 0.3333, 0.1628], ["C", 1.0, 0.5, 0.1762], ["C", 0.1667, 0.8333, 0.1762], ["C", 0.0, 0.0, 0.1762], ["C", 0.1667, 0.3333, 0.1762], ["C", 0.3333, 0.6667, 0.1762], ["C", 0.3333, 0.1667, 0.1762], ["C", 0.5, 0.5, 0.1762], ["C", 0.6667, 0.8333, 0.1762], ["C", 0.5, 1.0, 0.1762], ["C", 0.6667, 0.3333, 0.1762], ["C", 0.8333, 0.6667, 0.1762], ["C", 0.8333, 0.1667, 0.1762], ["Si", 1.0, 0.5, 0.217], ["Si", 0.1667, 0.8333, 0.217], ["Si", 0.0, 0.0, 0.217], ["Si", 0.1667, 0.3333, 0.217], ["Si", 0.3333, 0.6667, 0.217], ["Si", 0.3333, 0.1667, 0.217], ["Si", 0.5, 0.5, 0.217], ["Si", 0.6667, 0.8333, 0.217], ["Si", 0.5, 1.0, 0.217], ["Si", 0.6667, 0.3333, 0.217], ["Si", 0.8333, 0.6667, 0.217], ["Si", 0.8333, 0.1667, 0.217], ["C", 0.1667, 0.6667, 0.2306], ["C", 0.3333, 0.0, 0.2306], ["C", 0.1667, 0.1667, 0.2306], ["C", 0.3333, 0.5, 0.2306], ["C", 0.5, 0.8333, 0.2306], ["C", 0.5, 0.3333, 0.2306], ["C", 0.6667, 0.6667, 0.2306], ["C", 0.8333, 0.0, 0.2306], ["C", 0.6667, 0.1667, 0.2306], ["C", 0.8333, 0.5, 0.2306], ["C", 0.0, 0.8333, 0.2306], ["C", 0.0, 0.3333, 0.2306], ["H", 0.1667, 0.6667, 0.2537], ["H", 0.3333, 0.0, 0.2537], ["H", 0.1667, 0.1667, 0.2537], ["H", 0.3333, 0.5, 0.2537], ["H", 0.5, 0.8333, 0.2537], ["H", 0.5, 0.3333, 0.2537], ["H", 0.6667, 0.6667, 0.2537], ["H", 0.8333, 0.0, 0.2537], ["H", 0.6667, 0.1667, 0.2537], ["H", 0.8333, 0.5, 0.2537], ["H", 0.0, 0.8333, 0.2537], ["H", 0.0, 0.3333, 0.2537], ["O", 0.1429, 0.3209, 0.6252], ["O", 0.4809, 0.2941, 0.6725], ["O", 0.4959, 0.0747, 0.8334], ["Hf", 0.8171, 0.433, 0.8662], ["N", 0.9523, 0.5874, 0.8376], ["O", 0.8584, 0.6876, 0.9654], ["O", 0.5661, 0.306, 0.7273], ["O", 0.6377, 0.9911, 0.9091], ["Hf", 0.5145, 0.8291, 0.9345], ["O", 0.3483, 0.3476, 0.7139], ["Si", 0.5038, 0.3474, 0.9529], ["O", 0.5213, 0.5618, 0.8444], ["Hf", 0.9419, 0.2164, 0.8278], ["O", 0.8196, 0.1753, 0.9647], ["Hf", 0.192, 0.0205, 0.6511], ["O", 0.9971, 0.5198, 0.9617], ["Hf", 0.1934, 0.859, 0.8948], ["O", 0.3025, 0.1062, 0.7535], ["O", 0.2284, 0.8112, 0.8546], ["Si", 0.1343, 0.4912, 0.7131], ["O", 0.3178, 0.6798, 0.6265], ["N", 0.0966, 0.3391, 0.6948], ["O", 0.9706, 0.2002, 0.9124], ["O", 0.8364, 0.5708, 0.728], ["O", 0.8397, 0.6541, 0.6245], ["O", 0.3382, 0.6712, 0.9644], ["Si", 0.9644, 0.5902, 0.748], ["O", 0.8353, 0.5287, 0.6727], ["O", 0.0691, 0.9121, 0.8714], ["O", 0.8943, 0.0328, 0.6785], ["O", 0.8513, 0.2704, 0.8572], ["O", 0.1782, 0.1735, 0.6738], ["Si", 0.5043, 0.3719, 0.7048], ["Hf", 0.0253, 0.8118, 0.8357], ["Hf", 0.4947, 0.1335, 0.7534], ["O", 0.6317, 0.7482, 0.7938], ["O", 0.7795, 0.3504, 0.9102], ["O", 0.0016, 0.7933, 0.9217], ["Hf", 0.8754, 0.9413, 0.7168], ["O", 0.4864, 0.4646, 0.6261], ["Si", 0.6637, 0.0142, 0.6403], ["O", 0.1061, 0.7553, 0.7463], ["O", 0.8214, 0.1543, 0.6267], ["O", 0.0312, 0.5834, 0.9054], ["Si", 0.574, 0.9472, 0.7009], ["Si", 0.5473, 0.2304, 0.8189], ["O", 0.4819, 0.7838, 0.8337], ["Hf", 0.325, 0.3498, 0.8312], ["O", 0.3088, 0.766, 0.9155], ["Si", 0.1992, 0.8185, 0.7764], ["O", 0.6664, 0.8723, 0.6268], ["N", 0.1408, 0.9081, 0.798], ["Hf", 0.2712, 0.7593, 0.6628], ["Hf", 0.7861, 0.1738, 0.9237], ["O", 0.3705, 0.5329, 0.8033], ["N", 0.669, 0.3583, 0.6264], ["Hf", 0.2012, 0.4806, 0.7767], ["Si", 0.0051, 0.5518, 0.8067], ["Hf", 0.8648, 0.5512, 0.9288], ["Si", 0.1784, 0.2427, 0.7069], ["O", 0.5013, 0.9814, 0.963], ["Si", 0.8292, 0.5082, 0.6388], ["O", 0.0132, 0.4718, 0.7385], ["Si", 0.5155, 0.6684, 0.8195], ["Si", 0.351, 0.2177, 0.9006], ["N", 0.1822, 0.6638, 0.7943], ["O", 0.0052, 0.3951, 0.8025], ["O", 0.6192, 0.5413, 0.6974], ["O", 0.3789, 0.318, 0.871], ["O", 0.2013, 0.184, 0.9158], ["O", 0.8797, 0.7829, 0.695], ["O", 0.6775, 0.9079, 0.7191], ["O", 0.8913, 0.9128, 0.7659], ["O", 0.5065, 0.4903, 0.9663], ["Hf", 0.3696, 0.8749, 0.8235], ["O", 0.3703, 0.1964, 0.9657], ["O", 0.8609, 0.8303, 0.8225], ["O", 0.759, 0.5699, 0.8919], ["O", 0.2431, 0.9197, 0.6777], ["O", 0.3453, 0.065, 0.8972], ["O", 0.2651, 0.5327, 0.7366], ["O", 0.1217, 0.2431, 0.8428], ["O", 0.2148, 0.4407, 0.9068], ["O", 0.618, 0.2314, 0.788], ["O", 0.4495, 0.8122, 0.6827], ["O", 0.6612, 0.3624, 0.9644], ["O", 0.6551, 0.8295, 0.9642], ["O", 0.1539, 0.8475, 0.9664], ["Hf", 0.0126, 0.2123, 0.6587], ["Si", 0.8, 0.8818, 0.7964], ["N", 0.4971, 0.355, 0.9175], ["O", 0.5224, 0.0104, 0.6248], ["O", 0.9965, 0.9804, 0.9647], ["O", 0.5338, 0.6754, 0.9099], ["O", 0.1789, 0.8484, 0.6254], ["Si", 0.5065, 0.3334, 0.6394], ["Hf", 0.1268, 0.078, 0.7709], ["Hf", 0.5523, 0.5312, 0.8897], ["O", 0.6461, 0.3571, 0.8415], ["O", 0.9657, 0.4938, 0.6256], ["O", 0.3785, 0.9183, 0.777], ["O", 0.9026, 0.5532, 0.7804], ["N", 0.0743, 0.1112, 0.7297], ["N", 0.1557, 0.3539, 0.9588], ["Hf", 0.1804, 0.5648, 0.9331], ["O", 0.3624, 0.1795, 0.6245], ["O", 0.8192, 0.0385, 0.8057], ["O", 0.4029, 0.2446, 0.8116], ["O", 0.664, 0.0564, 0.6731], ["Si", 0.794, 0.6112, 0.6978], ["Si", 0.0079, 0.8426, 0.9543], ["Si", 0.1351, 0.2857, 0.9251], ["O", 0.1674, 0.2752, 0.786], ["O", 0.5156, 0.0257, 0.7213], ["O", 0.0248, 0.0105, 0.6261], ["O", 0.1457, 0.6067, 0.6894]]}, "structure_after_r2scan": {"lattice_angstrom": [[9.228, 5.328, 0.0], [-9.228, 5.328, 0.0], [0.0, 0.0, 46.404]], "sites_fractional": [["Si", 0.9958, 0.4985, 0.5902], ["Si", 0.1656, 0.8296, 0.5902], ["Si", 0.0052, 0.0005, 0.5917], ["Si", 0.1643, 0.3314, 0.5917], ["Si", 0.3296, 0.6658, 0.5923], ["Si", 0.3365, 0.1667, 0.5877], ["Si", 0.496, 0.4951, 0.5913], ["Si", 0.665, 0.8356, 0.5916], ["Si", 0.5013, 0.9986, 0.5897], ["Si", 0.6677, 0.3348, 0.5889], ["Si", 0.8338, 0.6663, 0.5899], ["Si", 0.8336, 0.1651, 0.5906], ["C", 0.1638, 0.6635, 0.5772], ["C", 0.3338, 0.9978, 0.5769], ["C", 0.1688, 0.1671, 0.577], ["C", 0.332, 0.4994, 0.5785], ["C", 0.4981, 0.831, 0.5771], ["C", 0.5007, 0.3333, 0.5757], ["C", 0.6643, 0.6664, 0.5792], ["C", 0.836, 0.9995, 0.578], ["C", 0.668, 0.1667, 0.577], ["C", 0.8327, 0.5002, 0.5755], ["C", 0.0001, 0.8332, 0.5773], ["C", 0.9981, 0.3324, 0.5777], ["Si", 0.1659, 0.6658, 0.5365], ["Si", 0.3334, 0.9991, 0.536], ["Si", 0.1668, 0.1668, 0.5363], ["Si", 0.3331, 0.5, 0.5371], ["Si", 0.4993, 0.8324, 0.5365], ["Si", 0.5001, 0.3336, 0.5355], ["Si", 0.6657, 0.6668, 0.537], ["Si", 0.8341, 0.9998, 0.5367], ["Si", 0.6673, 0.1668, 0.5361], ["Si", 0.8335, 0.5, 0.5356], ["Si", 0.9999, 0.8333, 0.5364], ["Si", 0.9994, 0.3331, 0.5366], ["C", 0.1667, 0.5, 0.5228], ["C", 0.3333, 0.8333, 0.5228], ["C", 0.1667, 1.0, 0.5228], ["C", 0.3333, 0.3333, 0.5228], ["C", 0.5, 0.6667, 0.5228], ["C", 0.5, 0.1667, 0.5228], ["C", 0.6667, 0.5, 0.5228], ["C", 0.8333, 0.8333, 0.5228], ["C", 0.6667, 1.0, 0.5228], ["C", 0.8333, 0.3333, 0.5228], ["C", 0.0, 0.6667, 0.5228], ["C", 0.0, 0.1667, 0.5228], ["Si", 0.1667, 0.5, 0.482], ["Si", 0.3333, 0.8333, 0.482], ["Si", 0.1667, 1.0, 0.482], ["Si", 0.3333, 0.3333, 0.482], ["Si", 0.5, 0.6667, 0.482], ["Si", 0.5, 0.1667, 0.482], ["Si", 0.6667, 0.5, 0.482], ["Si", 0.8333, 0.8333, 0.482], ["Si", 0.6667, 1.0, 0.482], ["Si", 0.8333, 0.3333, 0.482], ["Si", 0.0, 0.6667, 0.482], ["Si", 0.0, 0.1667, 0.482], ["C", 0.1667, 0.6667, 0.4684], ["C", 0.3333, 0.0, 0.4684], ["C", 0.1667, 0.1667, 0.4684], ["C", 0.3333, 0.5, 0.4684], ["C", 0.5, 0.8333, 0.4684], ["C", 0.5, 0.3333, 0.4684], ["C", 0.6667, 0.6667, 0.4684], ["C", 0.8333, 0.0, 0.4684], ["C", 0.6667, 0.1667, 0.4684], ["C", 0.8333, 0.5, 0.4684], ["C", 0.0, 0.8333, 0.4684], ["C", 0.0, 0.3333, 0.4684], ["Si", 0.1667, 0.6667, 0.4278], ["Si", 0.3333, 0.0, 0.4278], ["Si", 0.1667, 0.1667, 0.4278], ["Si", 0.3333, 0.5, 0.4278], ["Si", 0.5, 0.8333, 0.4278], ["Si", 0.5, 0.3333, 0.4278], ["Si", 0.6667, 0.6667, 0.4278], ["Si", 0.8333, 0.0, 0.4278], ["Si", 0.6667, 0.1667, 0.4278], ["Si", 0.8333, 0.5, 0.4278], ["Si", 0.0, 0.8333, 0.4278], ["Si", 0.0, 0.3333, 0.4278], ["C", 1.0, 0.5, 0.4143], ["C", 0.1667, 0.8333, 0.4143], ["C", 0.0, 0.0, 0.4143], ["C", 0.1667, 0.3333, 0.4143], ["C", 0.3333, 0.6667, 0.4143], ["C", 0.3333, 0.1667, 0.4143], ["C", 0.5, 0.5, 0.4143], ["C", 0.6667, 0.8333, 0.4143], ["C", 0.5, 1.0, 0.4143], ["C", 0.6667, 0.3333, 0.4143], ["C", 0.8333, 0.6667, 0.4143], ["C", 0.8333, 0.1667, 0.4143], ["Si", 1.0, 0.5, 0.3735], ["Si", 0.1667, 0.8333, 0.3735], ["Si", 0.0, 0.0, 0.3735], ["Si", 0.1667, 0.3333, 0.3735], ["Si", 0.3333, 0.6667, 0.3735], ["Si", 0.3333, 0.1667, 0.3735], ["Si", 0.5, 0.5, 0.3735], ["Si", 0.6667, 0.8333, 0.3735], ["Si", 0.5, 1.0, 0.3735], ["Si", 0.6667, 0.3333, 0.3735], ["Si", 0.8333, 0.6667, 0.3735], ["Si", 0.8333, 0.1667, 0.3735], ["C", 0.1667, 0.6667, 0.3599], ["C", 0.3333, 0.0, 0.3599], ["C", 0.1667, 0.1667, 0.3599], ["C", 0.3333, 0.5, 0.3599], ["C", 0.5, 0.8333, 0.3599], ["C", 0.5, 0.3333, 0.3599], ["C", 0.6667, 0.6667, 0.3599], ["C", 0.8333, 0.0, 0.3599], ["C", 0.6667, 0.1667, 0.3599], ["C", 0.8333, 0.5, 0.3599], ["C", 0.0, 0.8333, 0.3599], ["C", 0.0, 0.3333, 0.3599], ["H", 0.1667, 0.6667, 0.3369], ["H", 0.3333, 0.0, 0.3369], ["H", 0.1667, 0.1667, 0.3369], ["H", 0.3333, 0.5, 0.3369], ["H", 0.5, 0.8333, 0.3369], ["H", 0.5, 0.3333, 0.3369], ["H", 0.6667, 0.6667, 0.3369], ["H", 0.8333, 0.0, 0.3369], ["H", 0.6667, 0.1667, 0.3369], ["H", 0.8333, 0.5, 0.3369], ["H", 0.0, 0.8333, 0.3369], ["H", 0.0, 0.3333, 0.3369], ["Si", 0.0, 0.5017, 0.9985], ["Si", 0.1685, 0.8366, 0.0017], ["Si", 0.9987, 0.0005, 0.0008], ["Si", 0.1638, 0.3349, 0.9957], ["Si", 0.3362, 0.6669, 0.0003], ["Si", 0.3373, 0.1683, 0.0011], ["Si", 0.4991, 0.4995, 0.0014], ["Si", 0.6649, 0.8326, 0.9992], ["Si", 0.5004, 0.9951, 0.9976], ["Si", 0.6666, 0.3357, 0.0009], ["Si", 0.8334, 0.6673, 0.0021], ["Si", 0.8313, 0.1686, 0.9996], ["C", 0.1671, 0.6672, 0.0128], ["C", 0.3362, 0.0007, 0.0133], ["C", 0.1672, 0.1685, 0.0118], ["C", 0.3312, 0.4982, 0.0129], ["C", 0.5003, 0.8325, 0.014], ["C", 0.5014, 0.3346, 0.0153], ["C", 0.667, 0.6671, 0.0136], ["C", 0.8327, 0.0014, 0.0129], ["C", 0.664, 0.1668, 0.0127], ["C", 0.8347, 0.5008, 0.0133], ["C", 0.9996, 0.8342, 0.015], ["C", 0.9998, 0.3356, 0.0123], ["Si", 0.1667, 0.6662, 0.0539], ["Si", 0.3345, 0.0001, 0.054], ["Si", 0.1666, 0.1677, 0.0534], ["Si", 0.3323, 0.4991, 0.0537], ["Si", 0.5001, 0.8333, 0.054], ["Si", 0.5002, 0.3333, 0.055], ["Si", 0.6665, 0.6669, 0.0543], ["Si", 0.833, 0.0003, 0.0538], ["Si", 0.6655, 0.1662, 0.0537], ["Si", 0.8337, 0.4996, 0.0543], ["Si", 0.9998, 0.8336, 0.0549], ["Si", 0.0004, 0.3341, 0.0533], ["C", 0.1667, 0.5, 0.0677], ["C", 0.3333, 0.8333, 0.0677], ["C", 0.1667, 1.0, 0.0677], ["C", 0.3333, 0.3333, 0.0677], ["C", 0.5, 0.6667, 0.0677], ["C", 0.5, 0.1667, 0.0677], ["C", 0.6667, 0.5, 0.0677], ["C", 0.8333, 0.8333, 0.0677], ["C", 0.6667, 1.0, 0.0677], ["C", 0.8333, 0.3333, 0.0677], ["C", 0.0, 0.6667, 0.0677], ["C", 0.0, 0.1667, 0.0677], ["Si", 0.1667, 0.5, 0.1085], ["Si", 0.3333, 0.8333, 0.1085], ["Si", 0.1667, 1.0, 0.1085], ["Si", 0.3333, 0.3333, 0.1085], ["Si", 0.5, 0.6667, 0.1085], ["Si", 0.5, 0.1667, 0.1085], ["Si", 0.6667, 0.5, 0.1085], ["Si", 0.8333, 0.8333, 0.1085], ["Si", 0.6667, 1.0, 0.1085], ["Si", 0.8333, 0.3333, 0.1085], ["Si", 0.0, 0.6667, 0.1085], ["Si", 0.0, 0.1667, 0.1085], ["C", 0.1667, 0.6667, 0.1221], ["C", 0.3333, 0.0, 0.1221], ["C", 0.1667, 0.1667, 0.1221], ["C", 0.3333, 0.5, 0.1221], ["C", 0.5, 0.8333, 0.1221], ["C", 0.5, 0.3333, 0.1221], ["C", 0.6667, 0.6667, 0.1221], ["C", 0.8333, 0.0, 0.1221], ["C", 0.6667, 0.1667, 0.1221], ["C", 0.8333, 0.5, 0.1221], ["C", 0.0, 0.8333, 0.1221], ["C", 0.0, 0.3333, 0.1221], ["Si", 0.1667, 0.6667, 0.1628], ["Si", 0.3333, 0.0, 0.1628], ["Si", 0.1667, 0.1667, 0.1628], ["Si", 0.3333, 0.5, 0.1628], ["Si", 0.5, 0.8333, 0.1628], ["Si", 0.5, 0.3333, 0.1628], ["Si", 0.6667, 0.6667, 0.1628], ["Si", 0.8333, 0.0, 0.1628], ["Si", 0.6667, 0.1667, 0.1628], ["Si", 0.8333, 0.5, 0.1628], ["Si", 0.0, 0.8333, 0.1628], ["Si", 0.0, 0.3333, 0.1628], ["C", 1.0, 0.5, 0.1762], ["C", 0.1667, 0.8333, 0.1762], ["C", 0.0, 0.0, 0.1762], ["C", 0.1667, 0.3333, 0.1762], ["C", 0.3333, 0.6667, 0.1762], ["C", 0.3333, 0.1667, 0.1762], ["C", 0.5, 0.5, 0.1762], ["C", 0.6667, 0.8333, 0.1762], ["C", 0.5, 1.0, 0.1762], ["C", 0.6667, 0.3333, 0.1762], ["C", 0.8333, 0.6667, 0.1762], ["C", 0.8333, 0.1667, 0.1762], ["Si", 1.0, 0.5, 0.217], ["Si", 0.1667, 0.8333, 0.217], ["Si", 0.0, 0.0, 0.217], ["Si", 0.1667, 0.3333, 0.217], ["Si", 0.3333, 0.6667, 0.217], ["Si", 0.3333, 0.1667, 0.217], ["Si", 0.5, 0.5, 0.217], ["Si", 0.6667, 0.8333, 0.217], ["Si", 0.5, 1.0, 0.217], ["Si", 0.6667, 0.3333, 0.217], ["Si", 0.8333, 0.6667, 0.217], ["Si", 0.8333, 0.1667, 0.217], ["C", 0.1667, 0.6667, 0.2306], ["C", 0.3333, 0.0, 0.2306], ["C", 0.1667, 0.1667, 0.2306], ["C", 0.3333, 0.5, 0.2306], ["C", 0.5, 0.8333, 0.2306], ["C", 0.5, 0.3333, 0.2306], ["C", 0.6667, 0.6667, 0.2306], ["C", 0.8333, 0.0, 0.2306], ["C", 0.6667, 0.1667, 0.2306], ["C", 0.8333, 0.5, 0.2306], ["C", 0.0, 0.8333, 0.2306], ["C", 0.0, 0.3333, 0.2306], ["H", 0.1667, 0.6667, 0.2537], ["H", 0.3333, 0.0, 0.2537], ["H", 0.1667, 0.1667, 0.2537], ["H", 0.3333, 0.5, 0.2537], ["H", 0.5, 0.8333, 0.2537], ["H", 0.5, 0.3333, 0.2537], ["H", 0.6667, 0.6667, 0.2537], ["H", 0.8333, 0.0, 0.2537], ["H", 0.6667, 0.1667, 0.2537], ["H", 0.8333, 0.5, 0.2537], ["H", 0.0, 0.8333, 0.2537], ["H", 0.0, 0.3333, 0.2537], ["O", 0.1418, 0.3144, 0.6259], ["O", 0.4778, 0.2844, 0.6722], ["O", 0.4805, 0.0472, 0.8347], ["Hf", 0.7979, 0.4061, 0.8662], ["N", 0.941, 0.557, 0.8385], ["O", 0.8586, 0.683, 0.9657], ["O", 0.5586, 0.2752, 0.7267], ["O", 0.641, 0.9815, 0.9095], ["Hf", 0.5161, 0.8209, 0.9347], ["O", 0.3437, 0.3227, 0.7153], ["Si", 0.5022, 0.3396, 0.953], ["O", 0.5096, 0.537, 0.8447], ["Hf", 0.9258, 0.1883, 0.8293], ["O", 0.8199, 0.1713, 0.965], ["Hf", 0.2001, 0.008, 0.6512], ["O", 0.9982, 0.5156, 0.9622], ["Hf", 0.1865, 0.8363, 0.8949], ["O", 0.2947, 0.0811, 0.7539], ["O", 0.2197, 0.7845, 0.8546], ["Si", 0.1327, 0.4665, 0.7138], ["O", 0.317, 0.6705, 0.6267], ["N", 0.095, 0.316, 0.695], ["O", 0.9715, 0.1905, 0.9135], ["O", 0.8311, 0.5313, 0.7276], ["O", 0.8386, 0.6504, 0.625], ["O", 0.3373, 0.6649, 0.9649], ["Si", 0.9576, 0.5573, 0.7486], ["O", 0.83, 0.5155, 0.6725], ["O", 0.0612, 0.8863, 0.8708], ["O", 0.8896, 0.0134, 0.6797], ["O", 0.8327, 0.2427, 0.8581], ["O", 0.1746, 0.1474, 0.6754], ["Si", 0.5002, 0.3503, 0.7057], ["Hf", 0.0177, 0.7828, 0.8357], ["Hf", 0.4837, 0.1034, 0.7533], ["O", 0.625, 0.7187, 0.794], ["O", 0.789, 0.3461, 0.9109], ["O", 0.9975, 0.7882, 0.9217], ["Hf", 0.8703, 0.9202, 0.7181], ["O", 0.4848, 0.4595, 0.6265], ["Si", 0.6603, 0.0025, 0.6406], ["O", 0.0968, 0.7228, 0.7466], ["O", 0.8182, 0.1449, 0.6277], ["O", 0.0395, 0.5872, 0.9067], ["Si", 0.5663, 0.9176, 0.7014], ["Si", 0.5272, 0.2006, 0.8196], ["O", 0.4761, 0.7607, 0.8333], ["Hf", 0.3095, 0.3245, 0.832], ["O", 0.3127, 0.7564, 0.9158], ["Si", 0.1893, 0.7887, 0.7767], ["O", 0.6636, 0.8624, 0.6268], ["N", 0.132, 0.8802, 0.7978], ["Hf", 0.2648, 0.7356, 0.6638], ["Hf", 0.7875, 0.1652, 0.924], ["O", 0.3583, 0.5084, 0.8036], ["N", 0.6678, 0.3545, 0.6263], ["Hf", 0.1885, 0.4499, 0.7768], ["Si", 0.9937, 0.5214, 0.8074], ["Hf", 0.8668, 0.5478, 0.9288], ["Si", 0.1738, 0.2192, 0.7082], ["O", 0.5019, 0.9748, 0.9632], ["Si", 0.8272, 0.5029, 0.6385], ["O", 0.012, 0.4411, 0.7403], ["Si", 0.5055, 0.6418, 0.8193], ["Si", 0.3441, 0.1994, 0.9014], ["N", 0.1713, 0.6352, 0.7953], ["O", 0.9945, 0.3655, 0.8037], ["O", 0.6158, 0.5219, 0.7004], ["O", 0.3661, 0.2956, 0.8716], ["O", 0.1987, 0.1705, 0.918], ["O", 0.8803, 0.7604, 0.6987], ["O", 0.6697, 0.8787, 0.7196], ["O", 0.8842, 0.8893, 0.7665], ["O", 0.503, 0.4815, 0.9664], ["Hf", 0.3604, 0.8481, 0.8236], ["O", 0.371, 0.1895, 0.9663], ["O", 0.8541, 0.8044, 0.823], ["O", 0.7515, 0.5527, 0.8919], ["O", 0.2514, 0.9064, 0.6776], ["O", 0.3352, 0.045, 0.8985], ["O", 0.2631, 0.5078, 0.7372], ["O", 0.1071, 0.2221, 0.8446], ["O", 0.2167, 0.4305, 0.9074], ["O", 0.5986, 0.2022, 0.7887], ["O", 0.4407, 0.7818, 0.6833], ["O", 0.6612, 0.359, 0.9646], ["O", 0.6553, 0.8227, 0.9647], ["O", 0.151, 0.8442, 0.9665], ["Hf", 0.0122, 0.1873, 0.6586], ["Si", 0.7919, 0.8551, 0.7969], ["N", 0.4924, 0.3392, 0.9175], ["O", 0.5224, 0.0053, 0.6252], ["O", 0.9933, 0.9757, 0.9651], ["O", 0.5343, 0.6606, 0.911], ["O", 0.1741, 0.8373, 0.6254], ["Si", 0.5055, 0.3279, 0.6393], ["Hf", 0.1217, 0.0536, 0.7722], ["Hf", 0.5445, 0.515, 0.8898], ["O", 0.6263, 0.3296, 0.8419], ["O", 0.9662, 0.4923, 0.6257], ["O", 0.3687, 0.8893, 0.7771], ["O", 0.892, 0.5205, 0.7807], ["N", 0.0675, 0.0913, 0.7314], ["N", 0.1558, 0.3483, 0.9595], ["Hf", 0.1817, 0.5555, 0.9337], ["O", 0.3636, 0.1741, 0.6245], ["O", 0.8072, 0.0095, 0.8068], ["O", 0.3802, 0.211, 0.8131], ["O", 0.6547, 0.03, 0.6739], ["Si", 0.7899, 0.5885, 0.6995], ["Si", 0.0055, 0.8393, 0.9541], ["Si", 0.1361, 0.2767, 0.9261], ["O", 0.1595, 0.2492, 0.7879], ["O", 0.5057, 0.9924, 0.7221], ["O", 0.0301, 0.0104, 0.627], ["O", 0.1401, 0.5852, 0.6911]]}, "definitions": "The barrier for holes is the channel's valence edge less the insulator's, and that for electrons is the insulator's conduction edge less the channel's. By our own rule, the glass's valence edge passes over one filled level for every 20 anions, which in oxides usually puts it 0.2 to 0.7 eV under the highest, and with nitrogen can put it further. Its conduction edge passes over up to as many empty levels that are spread over fewer than ten atoms.", "run_times": ["r²SCAN and HSE06 on the channel's crystal (8 atoms): 8 s on 16 vCPUs (Intel Xeon).", "melt, quench and vibrations of the glass with PET-MAD, 6 runs (110 atoms): 925 to 1,493 s each on 4 vCPUs (Intel Xeon).", "r²SCAN relaxation of the glass in the DFT code, 6 runs (110 atoms): 160 to 501 s each on 16 vCPUs (AMD EPYC).", "levels of the glass in the DFT code, once with HSE06 and twice with dielectric-dependent PBE0, 6 runs (110 atoms): 530 to 707 s each on 16 vCPUs (AMD EPYC, Intel Xeon).", "melt and quench of the insulator on the channel with PET-MAD, 10 runs (284 atoms): 623 to 2,651 s each on 16 vCPUs (AMD EPYC, Intel Xeon).", "r²SCAN relaxation of the stack in the DFT code, 10 runs (380 atoms): 234 to 429 s each on 16 vCPUs (AMD EPYC, Intel Xeon)."]}